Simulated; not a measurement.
{"formula": "Mg6Ag10Ga", "space_group": "P-31m", "property": "optical response and colour of a metal", "method": {"name": "r²SCAN", "program": "dft", "known_error": "In our tests on 21 metals, its reflectance near 633 nm missed the measured one by 4 percentage points in the median, but by 19 to 28 in copper, TiN and AuAl₂, and in an earlier test by 38 in VN."}, "notes": ["The spectrum is that of independent particles, without local fields or spin–orbit coupling. The free electrons' damping isn't calculated, but taken as 0.1 eV. The transitions between bands are smeared by 0.1 eV, and their lifetimes, which would smooth peaks and dips, are left out.", "A reflectance is a flat surface's at normal incidence, and the colour is that of its mirror reflection in daylight. They and ε are means over polarisations. The film is free-standing and has that mean ε, and the sunlight is AM1.5G. The sphere is far smaller than the wavelength, and a value for a range is a mean over photon energy. The dip is the lowest clear local minimum from 390 to 750 nm, and its place is only rough.", "r²SCAN puts the filled d bands of Ag too high, so any transitions from them begin too low, in a true metal by some tenths of an eV.", "The lowest plasmon is taken as the first energy at which ε₁ rises through zero with an ε₂ under 2, or under 5 if that zero is sharp. The strongest peak of energy loss can lie far higher. Over 8 eV ε₁ often grazes zero, so the plasmon can be many eV wide, and another zero could have counted. Its energy hasn't been tested against measurement."], "structure": {"cell": {"a": 7.936, "c": 5.647}, "sites": [["Mg", "6k", 0.3521, 0, 0.1815], ["Ag", "2c", "1/3", "2/3", 0], ["Ag", "2d", "1/3", "2/3", 0.5], ["Ag", "6k", 0.2985, 0, 0.6684], ["Ga", "1a", 0, 0, 0]], "relaxed_in": "r²SCAN", "starting_structure": "a calculated one from the Alexandria database"}, "values": {"unscreened_plasma_energy_of_free_electrons_eV": 6.61, "polarisation_of_plasmon_and_onset": "none, as they are those of the mean ε", "lowest_plasmon_eV": 8.19, "interband_onset_eV": null, "reflectance_percent": {"450 nm": 78, "550 nm": 75, "633 nm": 76, "650 nm": 77}, "permittivity_at_633_nm": {"ε1": -16, "ε2": 12}, "dip_in_reflectance": {"wavelength_nm": 520, "reflectance_percent": 74}, "interband_ε2": {"0.5 eV": 125, "0.75 eV": 54, "1 eV": 27, "1.25 eV": 16, "1.5 eV": 12, "2 eV": 12, "3 eV": 4.4, "5 eV": 2.8}, "plasmonic_quality_−ε1/ε2_at_633_nm": 1.3, "colour_CIELAB": {"L*": 89, "a*": 2, "b*": -2, "C*": 3}, "sunlight_absorbed_by_an_opaque_piece_percent": 17, "daylight_through_a_10_nm_film_percent": 28, "width_of_hyperbolic_range_eV": 0.0, "absorption_of_a_small_sphere_in_water_um2_per_um3": {"400 to 700 nm": 15, "700 to 1350 nm": 2.0}, "mean_interband_ε2_from_800_to_2500_nm": 39}, "ground_state": {"method": "r²SCAN", "program": "dft", "energy_above_hull_meV_per_atom": 72, "magnetic_order": "none"}, "notes_on_the_results": {"notes": ["With the transitions between bands, the lowest plasmon lies at 8.19 eV, where the mean ε₁ rises through zero and ε₂, with the free electrons' part, is 1.4.", "Up to 8 eV, the mean ε₂ of the transitions between bands has a local peak of 3.4 at 4.3 eV. It is already over 1 at 0.3 eV, the lowest energy that is looked at, so no onset is given. A clear window, in which it stays under 1 just above the plasmon, is looked for only where the plasmon lies under 5 eV.", "At 633 nm, depending on the polarisation, it reflects 75% across c and 77% along c, a contrast of 3 points by the unrounded values.", "The absorption of a small sphere of it in water has no strong, clear peak between 0.5 and 5 eV, but rises to 156 μm² per μm³ by 5 eV. The sphere's plasmon needs ε₁ near −3.5 and a small ε₂."]}, "run_times": {"this_property": ["r²SCAN single point with independent-particle optics (17 atoms, 288 k-points, 224 bands, k·p interpolation between the k-points): 49 s on 16 vCPUs (Intel Xeon)."]}}